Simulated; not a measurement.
{"formula": "Sc7C2Bi3", "space_group": "Cmmm", "property": "magnetic ground state among collinear orders", "method": {"name": "r²SCAN", "program": "dft", "known_error": "On metals with no moment on V to Ni or in an f shell in our tests, it told rightly whether a magnet has a net moment or is an antiferromagnet in 4 of 7, gave moments to 7 of 18 that have no magnetic order, and made weak magnets' moments several times too large. Its competing phases and elements may have used any of our builds. Put on one zero, their energies agreed within 0.13 meV per atom in nine of ten, but about one magnetic run in fifty ended in another state."}, "notes": ["The moments are spins alone, and a site's is that within a sphere whose radius is about 0.4 of its atom's shortest bond.", "A label such as Sc2 counts that element's sites, in the structure's order.", "The values with spin–orbit coupling rest on a further run, with no atom moved and the spins started along c. All the others leave it out.", "r²SCAN can give a metal moments that are too large, or that the real one lacks, and can choose the wrong order."], "caution": "Some of these results are doubtful; see the notes after them.", "values": {"magnetic_order": "antiferromagnetic", "kind_of_order_is_decided_in_this_method": true, "net_moment_μB_per_formula_unit": 0.0, "site_moments_μB": {"Sc2": [0.27, -0.27], "Sc3": [0.11, -0.11], "Sc4": [0.04, -0.04], "C": [0.03, -0.03], "Bi2": [0.03, -0.03]}, "with_spin_orbit": {"sizes_of_spin_moments_μB": {"Sc": {"from": 0.0, "to": 0.29}}}, "without_it_on_the_same_k_points": {"sizes_of_spin_moments_μB": {"Sc": {"from": 0.0, "to": 0.29}}}, "list_of_orders": [{"order": "the ground state's order (spins opposed in none of the Sc2–Sc2 pairs at 3.51 Å, none at 4.50 Å and all at 9.25 Å)", "energy_meV_per_magnetic_atom": -10.2}, {"order": "parallel spins", "energy_meV_per_magnetic_atom": 0}, {"order": "spins opposed in none of the Sc2–Sc2 pairs at 3.51 Å, all at 4.50 Å and all at 9.25 Å", "energy_meV_per_magnetic_atom": 19.4}, {"order": "spins opposed in none of the Sc2–Sc2 pairs at 3.51 Å, all at 4.50 Å and none at 9.25 Å", "energy_meV_per_magnetic_atom": 21}]}, "structure": {"cell": {"a": 4.541, "b": 23.884, "c": 4.5}, "sites": [["Sc", "2a", 0, 0, 0], ["Sc", "4i", 0, 0.1938, 0], ["Sc", "4i", 0, 0.4048, 0], ["Sc", "4j", 0, 0.096, 0.5], ["C", "4i", 0, 0.0958, 0], ["Bi", "2c", 0.5, 0, 0.5], ["Bi", "4j", 0, 0.3126, 0.5]], "relaxed_in": "r²SCAN", "starting_structure": "a calculated one from the Alexandria database"}, "ground_state": {"method": "r²SCAN", "program": "dft", "energy_above_hull_meV_per_atom": 47}, "notes_on_the_results": {"notes": ["By their coarse meshes of k-points, the list's energies can be several meV off.", "Spins are parallel out to 9.08 Å, and opposed in all of the Sc2–Sc2 pairs at 9.26 Å and in none at 9.66 Å. The spins form (010) layers 2.7 to 9.3 Å apart, two up and two down.", "This is the lowest state found from 13 collinear starts. The list's distances and energies, per magnetic atom, are from rougher runs with fewer k-points, on the structure relaxed from parallel spins. With the two compared states relaxed and with the full k-points, this state lies 6.8 meV per magnetic atom below parallel spins. The list leaves out further states, from +30 up. The atoms that count as magnetic here are 2/7 of the Sc."]}}